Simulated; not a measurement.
{"material": "amorphous SiO₂/largely crystalline HfO₂ with an oxide layer of 75% La and 25% Ac", "family": "dipole layers between amorphous silica and largely crystalline hafnia", "design": {"dopant": "Ac", "codopant": "La", "share": 75}, "added_cations_1e14_per_cm2": {"Ac": 1.81, "La": 5.44}, "method": "Learned potentials made this structure. NEP89 quenched the two films, and PET-MAD relaxed them, and then, with every mass set to 25 u, melted the middle of the stack at 5000 K, held it at 3200 K for 4.5 ps, cooled it to 1400 K in 9 ps and then to 100 K, and relaxed it. r²SCAN at 500 eV (PAW, Γ point, dipole correction) then relaxed it for up to 12 steps, towards 0.12 eV/Å. Atoms tagged 0 stayed where the potentials put them, and those tagged 2 moved as one body. The undoped stacks' and crystalline oxides' values were calculated beforehand in the DFT code, with the same PAW files. A threshold shift is the vacuum step of a blank, which is the same stack with a layer of HfO₂, less this stack's.", "check_against_measurements": "This method missed its check: for six elements, differences between mean shifts were 0.32 V off, where 0.25 was allowed and predicting no change gives 0.44. That supports a large change's direction, and not its size. The other quantities are unchecked. No measured shift was compared for Ac.", "limits": "There is no silicon channel, gate metal or fixed charge, and the layer was put at the interface by hand. The potentials have no explicit long-range electrostatics. PET-MAD's energies favour large dipoles more than r²SCAN's do, so it probably exaggerates differences between layers. The slab's free faces can set its gap. The melt's height is fixed by an assumed volume for each oxide, which the added thickness mostly repeats.", "note": "This is one small glass. Its step scatters from glass to glass by 0.6 to 1.2 V, depending on the layer, so only the mean of many is a prediction. A state's shares are as the DFT code divides it among the atoms, and another division would give other shares.", "zero_of_the_shifts": "The blank only adds HfO₂ to HfO₂, which should shift nothing, yet its vacuum step lies 0.26 ± 0.05 V from that of the stack with no layer, for an unknown cause. So the zero of these shifts is unsure by about that much, and those from the blank were mostly more negative than the measured ones.", "threshold_shift_of_all_cells_V": {"mean": -0.598, "standard_error": 0.068, "cells": 128, "mean_from_the_stack_with_no_layer": -0.333}, "r2SCAN": {"vacuum_step_hafnia_less_silica_eV": 0.068, "slab_gap_eV": 4.027, "highest_filled_state_shares": {"Si": 0.0, "O": 0.95, "Hf": 0.04, "La": 0.0, "Ac": 0.0}, "lowest_empty_state_shares": {"Si": 0.2, "O": 0.68, "Hf": 0.01, "La": 0.1, "Ac": 0.02}, "threshold_shift_V": -1.335, "largest_force_left_eV_per_angstrom": 0.111, "dopants": {"Ac": {"effective_coordination_number": 5.87, "oxygen_bond_angstrom": 2.549, "share_of_its_oxygens_on_Si": 0.25, "share_of_its_oxygens_on_Hf": 0.58}, "La": {"effective_coordination_number": 5.17, "oxygen_bond_angstrom": 2.386, "share_of_its_oxygens_on_Si": 0.48, "share_of_its_oxygens_on_Hf": 0.52}}, "Si_O_Si_bridges": 42, "oxygens_on_one_Si": 12, "O_O_bonds": 0}, "structure_from_the_learned_potentials": {"cell_angstrom": [10.5, 10.5, 30.0], "elements": "Si O Si O O O O O O Si O O Si O O O Si O O O Si O O O Si O O O O O Si O Si Si Si Si Si Si O O O O O Si Si O O O Si O O Si O Si Si O O Si O Si O O O O Si O O O O O Si O O O O Hf O O O O Hf O O Hf O Hf Hf O O O O O Hf O Hf O Hf O Hf Hf Hf O Hf O Hf O Hf O Hf O O Hf O O Hf O Hf O O O O O O Hf Hf Hf Hf O O O O Hf O O O O O O O O O Hf O O La O La O O O O Ac La O O O O O La Ac O O La La", "tags": "11010110011110111000000011111010111100011100100100101001100110111001000112222112122212121111211211121212221122211211221112111221122222221111221211111111111111111111", "positions_angstrom": [[10.011, 1.082, 16.986], [10.221, 1.274, 11.346], [9.562, 9.841, 6.731], [0.287, 6.632, 16.508], [8.583, 8.67, 6.123], [6.727, 8.907, 15.214], [2.022, 1.629, 12.299], [3.155, 3.699, 8.287], [9.185, 4.072, 6.027], [3.721, 5.342, 11.673], [2.841, 10.22, 10.678], [4.614, 1.284, 11.733], [8.031, 8.35, 9.819], [2.905, 9.26, 8.019], [4.376, 8.251, 10.087], [5.852, 3.217, 10.369], [2.929, 8.945, 9.652], [1.441, 1.63, 7.722], [7.373, 2.01, 6.206], [2.531, 6.176, 7.736], [7.741, 3.559, 6.658], [5.068, 5.57, 8.016], [2.299, 7.861, 5.796], [6.284, 1.317, 8.478], [3.183, 0.508, 12.072], [1.364, 2.906, 10.026], [9.502, 7.702, 9.858], [4.063, 3.844, 12.104], [0.134, 8.916, 11.983], [8.574, 0.166, 7.748], [0.287, 7.096, 14.978], [7.752, 3.458, 8.313], [5.387, 7.817, 11.295], [6.953, 2.507, 9.394], [5.27, 2.802, 11.856], [8.699, 0.662, 11.217], [7.122, 0.737, 7.221], [2.515, 6.272, 6.119], [0.587, 4.054, 7.742], [5.413, 8.672, 12.653], [8.335, 0.297, 12.751], [3.33, 5.497, 10.131], [2.121, 0.061, 5.818], [1.067, 1.28, 6.153], [0.877, 5.325, 12.631], [4.037, 5.784, 5.642], [10.129, 0.573, 5.819], [1.674, 7.979, 10.024], [3.575, 5.255, 8.571], [0.416, 9.106, 7.243], [0.545, 3.758, 12.329], [7.108, 8.424, 6.822], [2.476, 5.726, 12.642], [5.492, 5.781, 6.456], [1.964, 9.177, 6.693], [6.959, 7.658, 10.858], [8.251, 9.887, 10.306], [1.657, 3.068, 8.458], [7.347, 8.009, 8.382], [0.875, 2.409, 11.466], [0.222, 6.276, 11.522], [6.373, 9.893, 6.663], [3.374, 10.294, 13.511], [4.979, 6.334, 11.896], [0.286, 7.784, 10.869], [0.985, 2.749, 5.444], [1.237, 5.369, 5.571], [7.951, 1.909, 10.51], [6.233, 7.219, 6.19], [6.572, 4.59, 6.13], [0.334, 4.105, 6.141], [0.332, 5.662, 14.12], [3.965, 2.739, 17.076], [2.326, 8.284, 22.735], [0.564, 3.35, 24.55], [4.075, 7.17, 23.022], [5.821, 5.764, 22.536], [4.011, 4.396, 20.655], [4.059, 1.609, 20.843], [7.58, 0.544, 24.487], [5.856, 0.265, 20.373], [4.071, 3.354, 24.549], [0.57, 0.541, 24.493], [4.069, 1.919, 23.024], [2.521, 6.859, 18.776], [0.575, 7.167, 23.029], [9.329, 5.443, 20.476], [7.567, 3.353, 24.546], [7.455, 4.445, 20.616], [0.647, 0.056, 16.396], [4.182, 9.583, 20.417], [9.338, 3.833, 19.038], [9.318, 4.503, 24.124], [0.544, 1.641, 20.875], [5.688, 5.567, 20.43], [2.314, 0.507, 22.539], [9.368, 0.251, 20.494], [0.524, 6.845, 20.771], [7.343, 3.039, 19.154], [2.317, 4.502, 24.124], [2.35, 0.155, 20.392], [5.819, 3.035, 22.729], [7.062, 10.066, 16.756], [4.068, 5.794, 24.49], [0.565, 1.917, 23.022], [4.082, 8.602, 24.55], [7.502, 7.985, 19.179], [0.59, 4.346, 20.715], [5.82, 4.504, 24.118], [7.575, 8.603, 24.548], [5.826, 8.287, 22.727], [4.059, 8.182, 18.843], [4.062, 6.934, 20.859], [9.318, 5.763, 22.543], [2.289, 5.604, 20.394], [5.681, 4.208, 18.787], [9.328, 9.755, 24.12], [9.329, 8.285, 22.735], [9.644, 1.034, 18.613], [2.315, 1.556, 18.917], [0.487, 9.621, 20.368], [0.58, 8.6, 24.556], [9.019, 6.545, 18.789], [4.002, 2.975, 19.125], [0.667, 2.901, 19.255], [7.571, 1.919, 23.018], [5.828, 9.752, 24.119], [7.567, 6.922, 20.93], [5.79, 1.636, 18.933], [5.823, 0.51, 22.536], [7.566, 5.796, 24.496], [7.575, 7.17, 23.023], [4.072, 0.544, 24.492], [2.316, 3.031, 22.738], [9.324, 0.51, 22.532], [2.312, 5.759, 22.54], [4.013, 8.653, 16.787], [7.661, 1.649, 20.777], [8.679, 0.725, 16.092], [1.494, 8.106, 14.623], [0.569, 5.792, 24.501], [2.327, 9.752, 24.124], [7.689, 9.589, 20.465], [9.318, 3.037, 22.73], [9.426, 4.634, 16.7], [6.154, 2.716, 13.188], [7.248, 6.868, 14.045], [8.533, 8.982, 17.763], [2.231, 4.116, 18.871], [5.722, 0.854, 15.816], [6.013, 9.509, 18.505], [3.118, 0.531, 16.714], [0.501, 8.083, 18.451], [7.611, 3.207, 17.178], [5.212, 6.05, 14.892], [0.192, 2.584, 16.983], [7.842, 5.13, 15.195], [2.453, 9.537, 18.64], [3.875, 7.82, 14.704], [5.797, 3.713, 15.765], [5.795, 6.928, 18.859], [9.433, 7.904, 14.553], [10.382, 9.95, 13.95], [6.101, 0.269, 13.632]]}, "structure_after_r2SCAN": {"cell_angstrom": [10.5, 10.5, 30.0], "elements": "Si O Si O O O O O O Si O O Si O O O Si O O O Si O O O Si O O O O O Si O Si Si Si Si Si Si O O O O O Si Si O O O Si O O Si O Si Si O O Si O Si O O O O Si O O O O O Si O O O O Hf O O O O Hf O O Hf O Hf Hf O O O O O Hf O Hf O Hf O Hf Hf Hf O Hf O Hf O Hf O Hf O O Hf O O Hf O Hf O O O O O O Hf Hf Hf Hf O O O O Hf O O O O O O O O O Hf O O La O La O O O O Ac La O O O O O La Ac O O La La", "tags": "11010110011110111000000011111010111100011100100100101001100110111001000112222112122212121111211211121212221122211211221112111221122222221111221211111111111111111111", "positions_angstrom": [[9.998, 1.116, 16.711], [10.21, 1.272, 11.241], [9.562, 9.841, 6.731], [0.31, 6.628, 16.339], [8.583, 8.67, 6.123], [6.781, 8.967, 15.019], [1.986, 1.561, 12.267], [3.155, 3.699, 8.287], [9.185, 4.072, 6.027], [3.72, 5.319, 11.629], [2.832, 10.125, 10.679], [4.559, 1.279, 11.574], [8.066, 8.33, 9.798], [2.905, 9.26, 8.019], [4.399, 8.182, 9.967], [5.811, 3.256, 10.284], [2.939, 8.886, 9.628], [1.441, 1.63, 7.722], [7.373, 2.01, 6.206], [2.531, 6.176, 7.736], [7.741, 3.559, 6.658], [5.068, 5.57, 8.016], [2.299, 7.861, 5.796], [6.284, 1.317, 8.478], [3.177, 0.479, 12.022], [1.396, 2.889, 10.014], [9.514, 7.644, 9.764], [3.988, 3.798, 12.021], [0.106, 8.896, 11.847], [8.574, 0.166, 7.748], [0.262, 7.077, 14.816], [7.752, 3.458, 8.313], [5.393, 7.761, 11.19], [6.936, 2.518, 9.38], [5.215, 2.785, 11.745], [8.699, 0.651, 11.142], [7.122, 0.737, 7.221], [2.515, 6.272, 6.119], [0.587, 4.054, 7.742], [5.31, 8.634, 12.52], [8.315, 0.271, 12.651], [3.263, 5.499, 10.108], [2.121, 0.061, 5.818], [1.067, 1.28, 6.153], [0.898, 5.299, 12.547], [4.037, 5.784, 5.642], [10.129, 0.573, 5.819], [1.689, 7.913, 9.947], [3.575, 5.255, 8.571], [0.416, 9.106, 7.243], [0.57, 3.727, 12.281], [7.108, 8.424, 6.822], [2.495, 5.735, 12.608], [5.492, 5.781, 6.456], [1.964, 9.177, 6.693], [6.996, 7.654, 10.844], [8.287, 9.878, 10.216], [1.657, 3.068, 8.458], [7.347, 8.009, 8.382], [0.872, 2.376, 11.432], [0.256, 6.219, 11.408], [6.373, 9.893, 6.663], [3.426, 10.334, 13.476], [5.037, 6.248, 11.741], [0.296, 7.737, 10.784], [0.985, 2.749, 5.444], [1.237, 5.369, 5.571], [7.916, 1.902, 10.487], [6.233, 7.219, 6.19], [6.572, 4.59, 6.13], [0.334, 4.105, 6.141], [0.312, 5.621, 14.01], [3.898, 2.771, 16.796], [2.294, 8.31, 22.417], [0.531, 3.376, 24.232], [4.043, 7.196, 22.704], [5.789, 5.79, 22.218], [3.988, 4.422, 20.347], [4.03, 1.636, 20.531], [7.547, 0.57, 24.169], [5.824, 0.277, 20.074], [4.039, 3.38, 24.23], [0.538, 0.567, 24.175], [4.037, 1.945, 22.706], [2.504, 6.867, 18.48], [0.543, 7.193, 22.71], [9.294, 5.456, 20.168], [7.535, 3.379, 24.228], [7.419, 4.462, 20.322], [0.626, 0.064, 16.145], [4.156, 9.609, 20.142], [9.311, 3.85, 18.763], [9.286, 4.529, 23.805], [0.503, 1.669, 20.57], [5.666, 5.579, 20.111], [2.282, 0.533, 22.22], [9.324, 0.267, 20.192], [0.486, 6.869, 20.442], [7.316, 3.045, 18.864], [2.285, 4.528, 23.805], [2.318, 0.183, 20.089], [5.787, 3.061, 22.41], [7.072, 10.137, 16.551], [4.036, 5.82, 24.172], [0.533, 1.943, 22.703], [4.05, 8.628, 24.232], [7.471, 8.002, 18.891], [0.569, 4.367, 20.419], [5.788, 4.53, 23.799], [7.543, 8.629, 24.23], [5.794, 8.313, 22.409], [4.025, 8.19, 18.583], [4.04, 6.959, 20.545], [9.286, 5.789, 22.224], [2.262, 5.614, 20.082], [5.661, 4.216, 18.464], [9.296, 9.781, 23.801], [9.297, 8.311, 22.417], [9.609, 1.082, 18.32], [2.281, 1.576, 18.621], [0.453, 9.66, 20.093], [0.548, 8.626, 24.238], [8.959, 6.55, 18.478], [3.966, 3.0, 18.825], [0.641, 2.921, 18.965], [7.538, 1.945, 22.699], [5.796, 9.778, 23.8], [7.534, 6.942, 20.619], [5.766, 1.637, 18.62], [5.791, 0.536, 22.218], [7.534, 5.822, 24.177], [7.543, 7.196, 22.704], [4.04, 0.57, 24.174], [2.284, 3.057, 22.42], [9.292, 0.536, 22.214], [2.28, 5.785, 22.222], [4.014, 8.635, 16.535], [7.634, 1.669, 20.471], [8.702, 0.736, 15.781], [1.436, 8.099, 14.41], [0.537, 5.818, 24.182], [2.295, 9.778, 23.806], [7.654, 9.604, 20.196], [9.285, 3.063, 22.412], [9.403, 4.649, 16.45], [6.135, 2.697, 13.036], [7.198, 6.877, 13.858], [8.557, 9.064, 17.552], [2.204, 4.141, 18.569], [5.718, 0.887, 15.614], [5.995, 9.518, 18.237], [3.113, 0.548, 16.419], [0.473, 8.108, 18.226], [7.634, 3.146, 16.906], [5.184, 6.063, 14.647], [0.189, 2.603, 16.684], [7.826, 5.158, 14.969], [2.432, 9.544, 18.366], [3.8, 7.793, 14.513], [5.764, 3.727, 15.566], [5.774, 6.945, 18.552], [9.393, 7.841, 14.389], [10.282, 9.931, 13.877], [6.082, 0.251, 13.493]]}, "run_times": ["melt and quench of 2 cells with the learned potential PET-MAD, 64 runs (164 atoms): 1,995 to 6,386 s each on 4 vCPUs (AMD EPYC, Intel Xeon).", "r²SCAN relaxation, 128 runs (164 atoms): 280 to 3,078 s each on 16 vCPUs (AMD EPYC, Intel Xeon).", "HSE06 single point, 4 runs (164 atoms): 790 to 1,304 s each on 16 vCPUs (AMD EPYC, Intel Xeon)."]}